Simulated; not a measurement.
{"formula": "NaDySe2", "space_group": "R-3m", "property": "point defect", "of": {"defect": "interstitial Dy"}, "method": {"name": "HSE06 supercell at one k-point, with the atoms held where r²SCAN+rVV10 left them after a search in PBEsol, and corrected for its size, with the 4f electrons of Dy held in the core, as many as Dy³⁺ has", "program": "VASP 6.6.1, with our DFT code for the band gap and the permittivities, and pydefect 0.10.1 for the correction", "known_error": "This sort of defect wasn't checked systematically, but donors' levels deeper than 0.1 eV were 0.3 eV from measured ones on average, and anion vacancies' 0.5 eV; any level at which the 4f shell of Dy gains or loses an electron is missing, and so is any charge that needs one."}, "notes": ["Charges from +3 to +1 were calculated, in a supercell of 48 atoms whose images lie 11.0 Å apart. There, at one mean-value k-point, away from Γ, VASP relaxed seven defect structures with PBEsol, and then, with r²SCAN+rVV10, the best at each charge that the defect held. A relaxation stops, often at its first step in the second functional, once it is predicted to gain under 4 meV more in the first or 8 meV in the second, and that gain is counted. One that runs out of steps may have up to 50 meV left. The size correction (after Kumagai and Oba) uses a static permittivity of 8.8 to 15.2 by axis.", "Each charge's spin was chosen at a k-point that splits degenerate levels, and in PBEsol unless another came close there, so a higher one may be the true one. Only its likeliest places were calculated, so a lower one may have been missed. Only the nearest neighbours are listed, so longer bonds may be left out.", "The remaining notes are on the crystal's structure and ground state.", "Dy is calculated as trivalent, with its 4f electrons held in the core, so their moment and levels are left out. Its PAW file is pslibrary's, regenerated with an added f projector that was set by agreement with VASP.", "The gap in r²SCAN+rVV10 is usually too narrow, but the 4f levels that are left out, above all Pr's and Tb's, can really lie inside a wide gap, and make the real one narrower still."], "caution": "Some of these results are doubtful; see the notes after them.", "structure": {"cell": {"a": 4.103, "c": 20.584}, "sites": [["Na", "3a", 0, 0, 0], ["Dy", "3b", 0, 0, 0.5], ["Se", "6c", 0, 0, 0.2442]], "relaxed_in": "r²SCAN+rVV10", "starting_structure": "a calculated one from the Materials Project"}, "values": {"host_band_gap_eV": 2.62, "stable_charges": [3, 2, 1, 0], "further_charges_may_be_stable": true, "transition_levels": [{"charges": "+3/+2", "above_valence_band_eV": 1.72, "below_conduction_band_eV": 0.9}, {"charges": "+2/+1", "above_valence_band_eV": null, "below_conduction_band_eV": null}, {"charges": "+1/0", "above_valence_band_eV": null, "below_conduction_band_eV": null}]}, "ground_state": {"method": "r²SCAN+rVV10", "program": "our DFT code", "energy_above_hull_meV_per_atom": 0, "magnetic_order_without_4f_moments": "none"}, "notes_on_the_results": {"notes": ["VASP then ran HSE06 on three of the defect's structures and on the perfect cell, with the atoms held. Those are the states that were stable in r²SCAN or might become so, and the hybrid hasn't tested any other charge. The valence-band top is the perfect cell's highest level, moved by r²SCAN's step from its k-point to the true top, and the gap of 2.6 eV is HSE06's by our DFT code. The 4f electrons of Dy are held in the core, so any band edge, level or trapping that they would bring is left out.", "A carrier is widely spread in the hybrid. In so small a cell its exchange with itself and the size correction then make its level too deep, so that isn't settled.", "As the Fermi level rises through the gap, the defect's charge goes from +3 to +2, then +1, then 0. (+3/+2) lies 1.72 eV above the valence-band top and 0.90 eV below the conduction-band bottom. (+2/+1) isn't settled, and came out 2.27 eV above the valence-band top and 0.35 eV below the conduction-band bottom. (+1/0) isn't settled: at a charge of 0, its electron might trap itself in so polar a crystal, and no distortion that would trap it was calculated. It isn't known whether the defect can turn negative.", "Counting from the valence-band top, the study from r²SCAN+rVV10's energies, in the same gap, has (+3/+2) at 1.67 eV; (+2/+1) at 2.52 eV; (+1/0) not settled.", "At a charge of +3, it has 4 Se at 2.66 Å and 3 Na at 3.13 to 3.16 Å, and 3 Na atoms have moved 0.7 Å away from it. At a charge of +2, with one unpaired electron and 78% of the atoms' spin on two Dy, it has 4 Se at 2.69 Å, 3 Na at 3.13 to 3.15 Å and 1 Dy at 3.18 Å, and 3 Na atoms have moved 0.7 Å away from it. At a charge of +1, it has 4 Se at 2.63 to 2.70 Å, 3 Na at 3.12 to 3.15 Å and 1 Dy at 3.21 Å, and 3 Na atoms have moved 0.7 Å away from it.", "At a charge of +1 a carrier has a wide orbital, which in so small a cell gains up to 0.11 eV too much by exchange with itself, so it may be bound that much less.", "HSE06 often makes so wide a gap too narrow, by a few tenths of an eV or, in the widest, by over 2 eV, so levels may lie further from one edge or both than is given, and one just inside the true gap may be missed."]}, "run_times": {"this_property": ["Our DFT code, r²SCAN single point, 2 runs (4 atoms): 6 s (108 k-points) and 8 s (400 k-points) on 4 vCPUs (AMD EPYC).", "Our DFT code, r²SCAN single point with band energies, 3 runs (4 atoms): from 6 s (108 k-points, bands at 8 k-points) to 7 s (196 k-points, bands at 4 k-points) on 4 vCPUs (AMD EPYC), summing to 20 s.", "Our DFT code, HSE06 single point (4 atoms, 108 k-points): 13 s on 16 vCPUs (AMD EPYC).", "Our DFT code, r²SCAN DFPT Γ-point phonons, permittivity and Born charges with their ground state (4 atoms, 108 k-points, 864-point k-mesh for the field's response in a reduced basis, 1,176-point k-mesh for the sum of the electric susceptibility): 4.5 min on 4 vCPUs (AMD EPYC).", "pydefect, finite-size charge corrections, 13 runs: 2 to 4 s each on 4 vCPUs, summing to 36 s.", "Its runs, timed or not, include those on the perfect crystal, and the semilocal search for the defect's structures."]}}